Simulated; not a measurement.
{"formula": "Ca2CoIrO6", "space_group": "P2_1/c", "property": "orbital make-up of the electronic states", "method": {"name": "r²SCAN+U (U = 2.3 eV on Co), with Löwdin's projections of the states", "program": "our DFT code", "known_error": "In our tests on eleven compounds of Cr to Ni, VASP's U, which acts on other orbitals than our DFT code's, gave the d states 1 to 9 points more of the valence edge, in one made the lowest empty state another band's, and moved the d states' centre up by up to 0.4 eV and the anion's p down by up to 0.6 in the five where those were compared, while another choice of orbitals often changes a share by 10 to 60% of itself."}, "notes": ["Our DFT code projects the states on free atoms' orbitals, made orthogonal by Löwdin's method, and our own script averages over energy, so counts and shares are approximate.", "A shell's centre is the mean energy of the middle 80% of its filled states, over all its element's atoms, and its marks are the means around their 10% and 90% points. Its count includes its share of the bonds, so a formally empty shell has one too.", "What a shell has below the lowest energy that is counted, as in the 2s bands of N, O and F, is left out, so its count can be short.", "Energies are from the valence-band top, and states are counted down to −12 eV. A shell may have gaps between its marks, so its centre is a mean and needn't be a level. Weight in a distant band can pull a mark far out, and the centre too.", "The U lowers the filled states of the shell that it acts on and raises the empty ones, so these figures depend on its size.", "The shares of the highest filled and the lowest empty state are means over any states that are degenerate with them. Those within 0.3 eV can differ, since a flatter band nearby can outweigh that state.", "The rest of the states lies in shells that aren't named, such as most elements' outer s, or in no orbital, as between the atoms. Most metals' empty p shells aren't projected on, so their neighbours' counts and shares take in part of that weight.", "The empty d shell of Ca is projected on for the shares, and not for the counts.", "The d shell of Ca is wide enough to take in part of the neighbours' states, so its weight in the filled states can be too high.", "These states are calculated without spin–orbit coupling, which would split Ir 5d.", "The remaining notes are on the crystal's structure and ground state.", "With spin–orbit coupling a gap in r²SCAN+U is usually too narrow, so it needn't be nearer the real one than the gap without.", "The magnetic orders were compared without spin–orbit coupling, which is strong on Ir, and can change which is lowest.", "r²SCAN+U can choose the wrong magnetic order, or give one to a crystal that really has none."], "caution": "The crystal's structure or ground state is in some doubt; see the notes after the results.", "structure": {"cell": {"a": 5.358, "b": 5.574, "c": 9.347, "beta": 124.7}, "sites": [["Ca", "4e", 0.2328, 0.0605, 0.7482], ["Co", "2a", 0, 0, 0], ["Ir", "2d", 0.5, 0, 0.5], ["O", "4e", 0.1616, 0.1919, 0.4542], ["O", "4e", 0.2612, 0.7111, 0.4482], ["O", "4e", 0.3517, 0.0298, 0.2575]], "relaxed_in": "r²SCAN+U (U = 2.3 eV on Co)", "starting_structure": "a calculated one from the Materials Project"}, "values": {"filled_shells": {"Co 3d": {"electrons_per_atom": 7.1, "centre_eV": -2.94, "lower_mark_eV": -5.6, "upper_mark_eV": -0.4}, "Ir 5d": {"electrons_per_atom": 6.1, "centre_eV": -5.03, "lower_mark_eV": -6.8, "upper_mark_eV": -0.4}, "O 2p": {"electrons_per_atom": 5.1, "centre_eV": -3.04, "lower_mark_eV": -6.2, "upper_mark_eV": -0.8}}, "shares_within_0.3_eV_of_the_valence_band_top_percent": {"O 2p": 51, "Co 3d": 24, "Ir 5d": 21, "Ca 3d": 2, "the rest": 2}, "shares_within_0.3_eV_of_the_conduction_band_bottom_percent": {"Ir 5d": 47, "O 2p": 43, "Co 3d": 4, "Ca 3d": 3, "the rest": 3}, "shares_of_the_highest_filled_state_percent": {"O 2p": 52, "Ir 5d": 22, "Co 3d": 22, "Ca 3d": 2, "the rest": 2}, "shares_of_the_lowest_empty_state_percent": {"Ir 5d": 50, "O 2p": 40, "Co 3d": 3, "Ca 3d": 3, "the rest": 4}}, "ground_state": {"method": "r²SCAN+U", "program": "our DFT code", "energy_above_hull_meV_per_atom": 7, "magnetic_order": "antiferromagnetic"}, "notes_on_the_results": {"notes": ["The remaining notes are on the crystal's structure and ground state.", "In its magnetic order, a distortion shifts atoms by up to 0.02 Å, which is averaged out in the structure that is given.", "The electrons with a U may settle in several states, and this is the lowest that a search found in this cell.", "The ground state's band edges weren't searched for again with spin–orbit coupling, so its gap with that may be too wide.", "The crystal has moments on Ir, which has no U, and in our tests on such compounds the gap in r²SCAN+U was typically a third of HSE06's."]}, "run_times": {"this_property": ["Our DFT code, r²SCAN+U single point with density of states, 2 runs (40 atoms, 100 k-points, 8×8×8 k-mesh for the density of states, spin-polarised): 12 to 13 min each on 16 vCPUs (AMD EPYC).", "Of these, the runs added for the analysis of the shells (methods run: r²SCAN+U) used 3.4 vCPU-hours.", "Of these, the runs added for the analysis of the band edges (methods run: r²SCAN+U) used 3.3 vCPU-hours.", "A calculation may also rest on runs that weren't added for it."]}}